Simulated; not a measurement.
{"film": "amorphous In–Ga–Zn oxide (In:Ga:Zn = 1:4:1)", "defect": "an oxygen vacancy", "method": "Plane-wave PAW DFT in VASP 6.6.1, with the potentials In_d, Ga_d_GW, Zn, O and H, at 450 eV, in a periodic amorphous cell of about 72 metal atoms, made self-consistent at the one k-point (¼, ¼, ¼). Each run begins with a rough one in PBEsol, which in a charged cell gives a BRMIX warning, as it starts from neutral atoms. Every run is a single point at a structure that r²SCAN relaxed in our DFT code, in a cell that a learned potential had quenched. A defect's structure is a minimum from a search about one site. It needn't be the lowest there, nor its charge the stable one. The cell has one defect for about 100 O, and a uniform background cancels any charge. Its O are matched to the perfect film's by the least movement, which also names any vacant site, and a distance from the defect is from the nearest of that site and its H. r²SCAN and LAK are meta-GGAs, and HSE06 is a screened hybrid. A hyperfine coupling, as ESR or ENDOR sees it, is between the cell's one unpaired electron and a nucleus, with the atoms at rest, scalar relativity and no spin–orbit coupling. It has an isotropic (Fermi contact) part and a dipolar one, and its principal values include both. The core's polarisation is included for O, and left out for the metals. The nuclear g-factors are 5.586 for ¹H, −0.758 for ¹⁷O, 1.231 for ¹¹⁵In, 1.344 for ⁶⁹Ga and 0.350 for ⁶⁷Zn, from PySCF's table. An atom's spin is that within its own sphere, so the atoms' spins add up to less than one, and H's small sphere holds only about 37% of a neutral H atom's. The spread is the share of the atoms over which the spin lies, by the participation ratio of their spins' sizes. The pattern's standard deviation is that in field of all the ESR lines together, resolved splittings included, from the couplings of all the cell's In, Ga and H, taken as those isotopes, over all directions, at a g of 2 and in a much greater field. It isn't one line's width, and where one nucleus gives most of it, ESR may see separate lines. In, Ga and Zn count as bonded to O within 2.65, 2.35 and 2.5 Å, and to H within 2.45, 2.2 and 2.25, and H to O within 1.3.", "film's_making": "The film is modelled by 8 cubic, periodic and stoichiometric cells of 174 atoms, with no surface and no hydrogen of their own. A learned potential cooled each from a melt, at 10 K/ps from 1,900 to 700 K, at no pressure. r²SCAN relaxed the cells to zero pressure, though a cube keeps a shear stress of about 1 GPa, and aged them: it put a vacancy (neutral, and +2) or a proton at each O, or a hydride beside each metal atom, relaxed, undid that and relaxed again, and kept any form that was over 0.04 eV lower with no O–O or metal–metal bond. A wider search can still find lower ones. A sputtered or ALD film isn't made so, and its structure may differ.", "known_errors": "Such a form is almost never the stable one, and many sites have none. Of about 2,100, 99% lay over the mean of the two neighbouring charges in HSE06, and a neutral H atom by 1.7 to 3.2 eV. In eight small radicals in r²SCAN, each element's largest principal values were on average within 3% of those of PySCF with all electrons. In another, whose spin lies in a p orbital of O, r²SCAN's isotropic part there was 50% too large, and HSE06's 4%. At a Zn with spin in its d shell, the core's term that is left out can exceed the isotropic coupling. In six defects' cells in r²SCAN, four k-points moved the largest isotropic coupling by at most 3%, though in three the gap closed, so a larger cell, which wasn't tried, might not hold the electron so. LAK's and HSE06's values are at r²SCAN's structure, and would differ at their own. No second code has repeated a film.", "lab_check": "Against the largest principal values at ten nuclei, of interstitial Zn in ZnSe, H in CaF₂, muonium in MgO and the radicals ZnH, GaO and InO, HSE06's median miss was 5%, with eight within 30%, which passes our bars of 15% and three quarters. r²SCAN's was 5%, and LAK's 6%. But the only Ga and In among them, in GaO and InO, were 46 and 68% too small in HSE06, 30 and 44% in r²SCAN, and 10 and 12% in LAK. We found no measured coupling of a vacancy, or in a film.", "series": "Hyperfine couplings: oxygen vacancies in amorphous In–Ga–Zn oxide (In:Ga:Zn = 1:4:1)", "cell": {"name": "cell 3, site 129", "atoms_with_no_defect": "In12 Ga48 Zn12 O102", "side_Å": 12.95, "film's_density_g/cm³": 5.53}, "charge": "+1", "metals_about_the_vacant_site_in_the_perfect_film": "InGa3", "atoms_within_4_Å_of_the_defect_or_described_below,_by_their_numbers_in_this_cell,_xyz_in_Å": "the vacant site: 0.00 0.00 0.00; Ga 36: 0.99 -0.09 1.56; Ga 16: -1.09 -1.61 -0.84; O 116: -1.82 0.17 -1.18; O 75: 1.75 1.50 -0.54; Ga 59: -1.86 1.61 -0.07; In 2: 1.37 0.13 -2.13; O 88: -1.81 -1.72 0.87; O 117: -0.19 -1.22 -2.50; O 167: 2.46 -1.39 -1.04; O 155: -0.75 2.72 -1.05; O 86: -2.08 1.39 1.73; O 172: 0.16 -3.09 -0.42; Ga 31: 0.82 3.07 -0.12; O 123: 0.92 1.39 2.73; O 156: 0.22 -1.14 2.98; O 80: 2.86 0.10 1.57; Ga 14: -1.55 0.53 -3.02; Ga 29: -1.08 -2.31 2.49; O 162: 0.05 1.31 -3.47; O 77: -0.01 3.50 1.46; Ga 27: -0.76 2.40 2.87; Ga 39: 1.94 -3.17 -0.91; Ga 28: 3.56 1.53 0.06; O 160: -2.44 -2.50 -1.77; In 5: 0.61 0.26 4.61; Ga 20: -3.62 -1.90 1.34", "electrons": "one more than O²⁻, OH⁻, H⁻ and H₂ need", "spin's_spread": {"r²SCAN": 0.022, "LAK": 0.023, "HSE06": 0.02}, "atom_with_the_most_spin_in_its_sphere": {"r²SCAN": "Ga 36", "LAK": "Ga 36", "HSE06": "Ga 36"}, "nuclei,_which_are_any_H_and_the_atoms_with_the_most_spin_or_contact_density": [{"nucleus": "⁶⁹Ga of atom 36", "neighbours": "O at 1.88, 1.89 and 1.93 Å; nearest metal Zn at 2.98 Å", "from_the_defect_Å": 1.85, "in_the_perfect_film": "O at 1.82, 1.86, 1.88 and 1.89 Å; nearest metal Zn at 2.99 Å", "moved_from_there_Å": 0.05, "spin_in_s,_p_and_d": {"r²SCAN": "0.174 0.134 0.000", "LAK": "0.179 0.131 -0.002", "HSE06": "0.178 0.133 0.003"}, "isotropic_coupling_MHz": {"r²SCAN": 3405, "LAK": 3574, "HSE06": 3447}, "principal_values_MHz": {"r²SCAN": [3325, 3327, 3563], "LAK": [3489, 3492, 3741], "HSE06": [3365, 3367, 3609]}}, {"nucleus": "¹⁷O of atom 156", "neighbours_(and_how_many_O_each_metal_has)": "Ga at 1.82 Å (4 O), Ga at 1.93 Å (3 O), In at 2.18 Å (5 O)", "from_the_defect_Å": 3.2, "in_the_perfect_film": "Ga at 1.83 Å (4 O), Ga at 1.89 Å (4 O), In at 2.20 Å (5 O)", "moved_from_there_Å": 0.11, "spin_in_s,_p_and_d": {"r²SCAN": "0.007 0.062 0.000", "LAK": "0.007 0.066 0.000", "HSE06": "0.007 0.061 0.000"}, "isotropic_coupling_MHz": {"r²SCAN": -60.8, "LAK": -63.0, "HSE06": -59.5}, "principal_values_MHz": {"r²SCAN": [-47.7, -48.3, -86.3], "LAK": [-50.5, -50.7, -87.7], "HSE06": [-46.3, -47.2, -85.0]}}, {"nucleus": "¹⁷O of atom 80", "neighbours_(and_how_many_O_each_metal_has)": "Ga at 1.86 Å (4 O), Ga at 1.88 Å (3 O), Zn at 2.12 Å (4 O), Ga at 2.19 Å (5 O)", "from_the_defect_Å": 3.27, "in_the_perfect_film": "Ga at 1.86 Å (4 O), Ga at 1.86 Å (4 O), Zn at 2.15 Å (4 O), Ga at 2.26 Å (5 O)", "moved_from_there_Å": 0.1, "spin_in_s,_p_and_d": {"r²SCAN": "0.004 0.041 0.000", "LAK": "0.004 0.044 0.000", "HSE06": "0.004 0.041 0.000"}, "isotropic_coupling_MHz": {"r²SCAN": -33.4, "LAK": -34.8, "HSE06": -34.0}, "principal_values_MHz": {"r²SCAN": [-24.5, -24.8, -50.8], "LAK": [-25.9, -26.2, -52.4], "HSE06": [-25.2, -25.5, -51.4]}}, {"nucleus": "⁶⁹Ga of atom 16", "neighbours": "O at 1.86, 1.86, 1.93, 1.95 and 1.98 Å; nearest metal In at 2.99 Å", "from_the_defect_Å": 2.12, "in_the_perfect_film": "O at 1.88, 1.91, 1.97, 2.01, 2.03 and 2.04 Å; nearest metal Ga at 3.01 Å", "moved_from_there_Å": 0.14, "spin_in_s,_p_and_d": {"r²SCAN": "0.000 0.002 0.003", "LAK": "0.000 0.000 0.003", "HSE06": "0.000 0.002 0.003"}, "isotropic_coupling_MHz": {"r²SCAN": 4.7, "LAK": -5.5, "HSE06": 4.7}, "principal_values_MHz": {"r²SCAN": [1.2, 1.7, 11.2], "LAK": [0.7, -8.4, -9.0], "HSE06": [0.8, 1.3, 11.8]}}, {"nucleus": "¹¹⁵In of atom 5", "neighbours": "O at 2.06, 2.07, 2.13, 2.18 and 2.21 Å; nearest metal Ga at 3.08 Å", "from_the_defect_Å": 4.65, "in_the_perfect_film": "O at 2.06, 2.07, 2.12, 2.20 and 2.20 Å; nearest metal Ga at 3.06 Å", "moved_from_there_Å": 0.07, "spin_in_s,_p_and_d": {"r²SCAN": "0.003 0.000 0.001", "LAK": "0.003 0.000 0.001", "HSE06": "0.003 0.000 0.001"}, "isotropic_coupling_MHz": {"r²SCAN": 103, "LAK": 84, "HSE06": 91}, "principal_values_MHz": {"r²SCAN": [101, 101, 106], "LAK": [82, 82, 87], "HSE06": [89, 90, 93]}}, {"nucleus": "⁶⁹Ga of atom 20", "neighbours": "O at 1.82, 1.86, 1.88 and 1.88 Å; nearest metal Ga at 2.82 Å", "from_the_defect_Å": 4.3, "in_the_perfect_film": "O at 1.82, 1.86, 1.86 and 1.88 Å; nearest metal Ga at 2.81 Å", "moved_from_there_Å": 0.1, "spin_in_s,_p_and_d": {"r²SCAN": "0.001 0.001 0.001", "LAK": "0.001 0.001 0.001", "HSE06": "0.001 0.001 0.000"}, "isotropic_coupling_MHz": {"r²SCAN": 27.1, "LAK": 24.7, "HSE06": 23.7}, "principal_values_MHz": {"r²SCAN": [25.9, 26.1, 29.3], "LAK": [23.3, 23.6, 27.1], "HSE06": [22.5, 22.8, 25.8]}}, {"nucleus": "¹¹⁵In of atom 2", "neighbours": "O at 2.09, 2.11, 2.13, 2.17 and 2.22 Å; nearest metal Ga at 3.08 Å", "from_the_defect_Å": 2.53, "in_the_perfect_film": "O at 2.12, 2.13, 2.17, 2.20, 2.27 and 2.34 Å; nearest metal Ga at 3.08 Å", "moved_from_there_Å": 0.21, "spin_in_s,_p_and_d": {"r²SCAN": "0.001 -0.001 0.000", "LAK": "0.000 -0.001 0.000", "HSE06": "0.001 -0.001 0.000"}, "isotropic_coupling_MHz": {"r²SCAN": 22.5, "LAK": 12.1, "HSE06": 21.9}, "principal_values_MHz": {"r²SCAN": [21.7, 22.6, 23.3], "LAK": [11.0, 12.3, 13.1], "HSE06": [20.9, 21.6, 23.3]}}], "ESR_pattern's_standard_deviation_mT": {"whole": {"r²SCAN": 136.5, "LAK": 143.1, "HSE06": 138.1}, "without_the_nucleus_that_adds_most": {"r²SCAN": 11.1, "LAK": 8.9, "HSE06": 9.8}}, "run_times": ["r²SCAN single point with spin, and hyperfine couplings, in VASP (173 atoms): 1,101 s on 16 vCPUs (AMD EPYC).", "LAK single point with spin, and hyperfine couplings, in VASP (173 atoms): 2,033 s on 16 vCPUs (AMD EPYC).", "HSE06 single point with spin, and hyperfine couplings, in VASP (173 atoms): 5,820 s on 32 vCPUs (Intel Xeon)."]}